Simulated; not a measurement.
{"formula": "Sc4Hf2Sn3N3", "space_group": "C2/c", "property": "Bader charges", "method": {"name": "r²SCAN, with Bader's analysis of the density", "program": "our DFT code", "known_error": "In our tests on over 100 crystals, our DFT code's and VASP's mean charges of an element differed by 0.01 e in the median, and by about 0.3 e at most, in perchlorates, where our DFT code's match a calculation with all the electrons."}, "notes": ["A Bader charge is not an oxidation state: in a salt it's usually smaller, and in an alloy it also counts how the atoms share the space.", "Our own script averages the atoms' charges, and gives any maximum of the density on a bond between two like atoms of a non-metal or metalloid to those atoms.", "Electrons between the atoms, as in an electride, count as an atom's unless the density has a maximum there.", "The values leave out spin–orbit coupling."], "structure": {"cell": {"a": 9.888, "b": 5.712, "c": 14.679, "beta": 103.04}, "sites": [["Sc", "8f", 0.1113, 0.0788, 0.0835], ["Sc", "8f", 0.2199, 0.0861, 0.4165], ["Hf", "8f", 0.0584, 0.4147, 0.9191], ["Sn", "4e", 0, 0.9115, 0.25], ["Sn", "8f", 0.1637, 0.4198, 0.2492], ["N", "4c", 0.25, 0.25, 0], ["N", "8f", 0.0816, 0.2547, 0.4999]], "relaxed_in": "r²SCAN", "starting_structure": "a calculated one from the Open Quantum Materials Database"}, "values": {"mean_charges_e": {"Sc": 1.55, "Hf": 1.59, "Sn": -1.09, "N": -2.03}, "mean_basin_volumes_Å3": {"Sc": 10.7, "Hf": 14.6, "Sn": 29.3, "N": 14.0}}, "ground_state": {"method": "r²SCAN", "program": "our DFT code", "energy_above_hull_meV_per_atom": 58, "magnetic_order": "none"}, "run_times": {"this_property": ["Our DFT code, r²SCAN single point with Bader charges (24 atoms, 243 k-points): 46 s on 16 vCPUs (Intel Xeon)."]}}